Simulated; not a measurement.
{"formula": "Ca4Cu2Au5", "space_group": "P2/m", "property": "optical response and colour of a metal", "method": {"name": "r²SCAN", "program": "dft", "known_error": "In our tests on 21 metals, its reflectance near 633 nm missed the measured one by 4 percentage points in the median, but by 19 to 28 in copper, TiN and AuAl₂, and in an earlier test by 38 in VN."}, "notes": ["The spectrum is that of independent particles, without local fields or spin–orbit coupling. The free electrons' damping isn't calculated, but taken as 0.1 eV. The transitions between bands are smeared by 0.1 eV, and their lifetimes, which would smooth peaks and dips, are left out.", "A reflectance is a flat surface's at normal incidence, and the colour is that of its mirror reflection in daylight. They and ε are means over polarisations. The film is free-standing and has that mean ε, and the sunlight is AM1.5G. The sphere is far smaller than the wavelength, and a value for a range is a mean over photon energy.", "r²SCAN puts the filled d bands of Au too high, so any transitions from them begin too low, in a true metal by some tenths of an eV.", "The lowest plasmon is taken as the first energy at which ε₁ rises through zero with an ε₂ under 2, or under 5 if that zero is sharp. The strongest peak of energy loss can lie far higher. Over 8 eV ε₁ often grazes zero, so the plasmon can be many eV wide, and another zero could have counted. Its energy hasn't been tested against measurement."], "values": {"unscreened_plasma_energy_of_free_electrons_eV": 4.42, "least_unscreened_plasma_energy_over_polarisations_eV": 4.08, "polarisation_of_plasmon_and_onset": "in the direction in which the crystal conducts best", "lowest_plasmon_eV": 9.27, "interband_onset_eV": null, "reflectance_percent": {"450 nm": 50, "550 nm": 53, "633 nm": 54, "650 nm": 54}, "permittivity_at_633_nm": {"ε1": -7.0, "ε2": 12}, "interband_ε2": {"0.5 eV": 73, "0.75 eV": 31, "1 eV": 19, "1.25 eV": 15, "1.5 eV": 15, "2 eV": 12, "3 eV": 6.3, "5 eV": 4.8}, "plasmonic_quality_−ε1/ε2_at_633_nm": 0.58, "colour_CIELAB": {"L*": 78, "a*": -1, "b*": 3, "C*": 3}, "sunlight_absorbed_by_an_opaque_piece_percent": 37, "daylight_through_a_10_nm_film_percent": 38, "width_of_hyperbolic_range_eV": 0.0, "absorption_of_a_small_sphere_in_water_um2_per_um3": {"400 to 700 nm": 24, "700 to 1350 nm": 10}, "mean_interband_ε2_from_800_to_2500_nm": 25}, "structure": {"cell": {"a": 7.206, "b": 4.004, "c": 8.363, "beta": 90.58}, "sites": [["Ca", "2m", 0.2441, 0, 0.6098], ["Ca", "2m", 0.2812, 0, 0.1309], ["Cu", "2n", 0.425, 0.5, 0.3753], ["Au", "1b", 0, 0.5, 0], ["Au", "2n", 0.072, 0.5, 0.3418], ["Au", "2n", 0.366, 0.5, 0.8671]], "relaxed_in": "r²SCAN", "starting_structure": "a calculated one from the Alexandria database"}, "ground_state": {"method": "r²SCAN", "program": "dft", "energy_above_hull_meV_per_atom": 70, "magnetic_order": "none"}, "notes_on_the_results": {"notes": ["The free electrons' plasma energy is 4.42 eV (4.7 at 29° from a, 4.5 along b and 4.1 at 30° from c). The plasmon is given for light polarised in the direction in which the crystal conducts best. With the transitions between bands, the lowest plasmon lies at 9.27 eV, where that polarisation's ε₁ rises through zero and ε₂, with the free electrons' part, is 1.5.", "For light polarised in the direction in which the crystal conducts best, the ε₂ of the transitions between bands is already over 1 at 0.3 eV, the lowest energy that is looked at, so no onset is given. A clear window, in which it stays under 1 just above the plasmon, is looked for only where the plasmon lies under 5 eV.", "At 633 nm, by axis, ε is −16 + 14i at 36° from a, −6.1 + 18i at 36° from c and 1.1 + 4.9i along b. Depending on the polarisation, the reflectance runs from 26 to 74%, a contrast of 47 points by the unrounded values.", "Between 0.5 and 5 eV, a small sphere of it in water absorbs with its most prominent peak at 1.58 eV, where its cross-section for each volume is 19 μm² per μm³ and ε is −3.2 + 3.8i for the polarisation that absorbs most. By 5 eV that cross-section has risen further, to 84. The sphere's plasmon needs ε₁ near −3.5 and a small ε₂.", "From 1.83 eV to 6.02 eV, ε₁ is negative for one polarisation and positive for another, and that is the widest of several such stretches. But to count as hyperbolic it has to be larger in size than ε₂ in both, and no such range is 0.05 eV wide. Within that stretch it comes nearest at 3.79 eV, where ε is −3.0 + 4.7i at 12° from c and 3.2 + 5.0i along b."]}, "run_times": {"this_property": ["r²SCAN single point with independent-particle optics (11 atoms, 252 k-points, 63-point k-mesh for the optics, 178 bands, k·p interpolation between the k-points): 1.9 min on 16 vCPUs (Intel Xeon)."]}}